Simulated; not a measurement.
{"step": "CH3CCH* → CH2CCH* + H*", "face": "CoSi₂(111)", "about": "Part of a network of reactions for the thermal atomic layer deposition of CoSi2 on itself. The slab was cut from the crystal at rev-vdW-DF2's lattice (a = 5.349 Å), and is 10.7 Å thick, with its lowest 50% of atoms held and Si outermost. In rev-vdW-DF2 it had the lowest surface energy of 18 endings of 9 low-index faces that aren't polar, each in its smallest cell, at chemical potentials midway between those of the film's equilibria with its two neighbouring solids. In rev-vdW-DF2's tests of this slab with Cl, CO and an adatom, a finer k-mesh than the energies' moved an energy of adsorption by up to 0.02 eV (1.6%), a wider cell (where the site was the same) by 0.01 eV (1.2%), and more held layers by 0.09 eV (7.5%), where the percentages are of those energies' mean size.", "method": "Plane-wave PAW DFT in our DFT code. rev-vdW-DF2 made the structures and vibrations, from starts that learned potentials proposed, and r²SCAN+rVV10, optB88-vdW and RPBE are single points on those structures. optB88-vdW is close kin to rev-vdW-DF2, so their agreement shows little, and RPBE has no dispersion, so it binds large fragments too weakly. A star marks what is adsorbed. Each fragment is alone in its cell on a clean face, where a film that grows is crowded and rough. Energies are electronic, with no zero-point energy unless they say so. The slab is Co36Si72, with its lowest 54 atoms held, in a cell of 1.12 nm² by 27.5 Å, with a dipole correction. Its k-mesh is 2×2 shifted for structures and 3×3 shifted for energies, which are extrapolated from a Gaussian smearing of 0.2 eV. Each energy had a search for lower electronic states. rev-vdW-DF2's also tested for a magnet, and the other methods have spin only where it found one. Wavenumbers are with the slab held still, so by the reduced mass the stretch of a bond to one of its atoms is too low, by up to about half where that atom is much the lighter. Reactants and products are each at their lowest found, and apart, from runs that aren't among those timed here. Free molecules and solids were relaxed in rev-vdW-DF2 too, in cells and meshes of their own, and each method has one cutoff for them and the slab. Atoms count as bonded within 1.22 times the sum of their covalent radii plus 0.1 Å, and hollows of different stacking aren't told apart.", "search": "The learned potential PET-MAD began 18 scans and 40 guesses with the bonds half made, and refined the lowest, which it also tried at 24 other places. Another learned potential climbed from 32 copies of the lowest tops. DFT tried 2 of the lowest paths, and a lower one may exist. Moves between sites and conformers are taken to be faster than the step. One calculator jumped between all these structures, which is the likely cause of any warning on its trajectory's energy.", "known_errors": ["Against 15 barriers of small molecules on Ru, Rh, Ir and NiAl, derived from measurements (three are those of functionals that match molecular beams, one of them RPBE), the mean absolute error was 0.41 eV (46% of the mean size) in rev-vdW-DF2, 0.50 (55%) in r²SCAN+rVV10, 0.35 (39%) in optB88-vdW and 0.16 (18%) in RPBE. On average rev-vdW-DF2 put the 7 from the gas 0.56 eV (77%) too low, the 5 splittings on the surface 0.29 eV (31%) too low and the 3 recombinations 0.28 eV (22%) too high. In rev-vdW-DF2, 29 differences between them of over 0.2 eV (0.87 on average) were 58% off, and 86% had the right sign. So rev-vdW-DF2 missed our pass mark (0.2 eV and 25%, with differences under 50% off and 85% right in sign). RPBE met it. Trends between faces are barely tested. No measured case had a halogen, a precursor or a large ligand, or was on Mo or a silicide.", "A random 162 steps were searched again on PET-MAD alone, about three times as hard and from another seed. In rev-vdW-DF2 its top was over 0.1 eV lower (about 14% of a typical barrier) in 24, and that much higher in 11. Only 10 of the lower ones were converged saddles that lead to the products, and those were at most 0.5 eV lower.", "As a test of the program alone, VASP made r²SCAN+rVV10 single points on the same structures for 1099 steps of smaller fragments without spin. Its barriers differed from our DFT code's by a mean 0.004 eV (0.6% of their mean size), and by at most 0.03."], "outcome": "The top is a saddle that was converged on DFT's forces, with a negative curvature along its mode. DFT relaxations from its two sides gave the structures before and after it. Those could stop at 0.05 eV/Å, so either may be a shelf and no true minimum.", "top_above_the_reactants_eV": {"rev-vdW-DF2": 1.46, "r²SCAN+rVV10": 1.52, "optB88-vdW": 1.47, "RPBE": 1.57, "range": "0.11 eV, 7% of their mean size (0.06 eV without RPBE)"}, "top_above_the_free_molecule_eV": {"rev-vdW-DF2": -0.9, "r²SCAN+rVV10": -1.17, "optB88-vdW": -0.81, "RPBE": 0.07, "range": "1.24 eV, 168% of their mean size (0.36 eV without RPBE)", "signs": "differ, but only by RPBE's"}, "reaction_energy_eV": {"rev-vdW-DF2": 0.61, "r²SCAN+rVV10": 0.57, "optB88-vdW": 0.66, "RPBE": 0.72, "range": "0.15 eV, 23% of their mean size (0.09 eV without RPBE)", "signs": "agree"}, "rates": {"about": "By transition-state theory, at kT/h over the highest in free energy of the top and the two sides, with no tunnelling, diffusion or count of equivalent paths. Where two fragments meet, a constant is per site, and is to be multiplied by both coverages. The adsorbate's atoms vibrate harmonically on a rigid slab, with imaginary modes and those under 50 cm⁻¹ raised to that, which understates the entropy of what is loosely bound.", "°C": [200, 300, 400], "forward": {"rev-vdW-DF2_zero_point_change_to_the_top_eV": -0.17, "rev-vdW-DF2_prefactor_over_the_top_at_300_°C_per_s": "3.7e+12", "log10_rate_constant_per_s": {"rev-vdW-DF2": [-1.2, 1.2, 3.0], "r²SCAN+rVV10": [-1.9, 0.7, 2.5], "optB88-vdW": [-1.3, 1.1, 2.9], "RPBE": [-2.5, 0.2, 2.1], "range": [1.3, 1.0, 0.9], "range_without_RPBE": [0.7, 0.5, 0.5]}}, "backward": {"rev-vdW-DF2_zero_point_change_to_the_top_eV": -0.06, "rev-vdW-DF2_prefactor_over_the_top_at_300_°C_per_s": "2.0e+13", "log10_rate_constant_per_s": {"rev-vdW-DF2": [4.8, 6.3, 7.4], "r²SCAN+rVV10": [3.7, 5.5, 6.7], "optB88-vdW": [5.1, 6.6, 7.7], "RPBE": [4.7, 6.2, 7.4], "range": [1.4, 1.1, 1.0], "range_without_RPBE": [1.4, 1.1, 1.0]}}, "from_the_gas": {"about": "Of an ideal gas that is trapped at every collision, and then either leaves or takes this step, on 15 sites a nm².", "collisions_per_site_and_s_at_10_Pa": [13000.0, 12000.0, 11000.0], "log10_chance_per_collision": {"rev-vdW-DF2": [0.0, 0.0, 0.0], "r²SCAN+rVV10": [0.0, 0.0, 0.0], "optB88-vdW": [0.0, 0.0, 0.0], "RPBE": [-5.1, -5.1, -5.0], "range": [5.1, 5.1, 5.0], "range_without_RPBE": [0.0, 0.0, 0.0]}}}, "in_rev-vdW-DF2": {"apart": {"CH3CCH*": "C to 1 Co and 1 Si (×2)", "CH2CCH*": "C to 1 Co and 1 Si (×2); C to 1 Si", "H*": "H to 1 Co and 1 Si"}, "along_the_path": {"before": {"eV_against_the_top_on_the_structures_mesh": -1.44, "parting_C4–H5_Å": 1.1, "bonded": "C to 1 Co and 1 Si (×2)"}, "top": {"eV_against_the_top_on_the_structures_mesh": 0.0, "parting_C4–H5_Å": 1.94, "bonded": "C to 1 Co and 1 Si (×2); H to 1 Si"}, "after": {"eV_against_the_top_on_the_structures_mesh": -0.23, "parting_C4–H5_Å": 3.22, "bonded": "C to 1 Co and 1 Si (×2); H to 1 Si"}}, "at_the_top": {"bonds_to_the_slab_Å": {"C1–Si(s)": [1.85], "C1–Co(s)": [2.05], "C3–Si(s)": [1.98], "C3–Co(s)": [2.08], "H5–Si(s)": [1.58]}, "own_bonds_Å": {"C1–H2": 1.1, "C1–C3": 1.43, "C3–C4": 1.4, "C4–H6": 1.09, "C4–H7": 1.09}, "bader_charge_e": -1.83, "bader_charges_e": {"C1": -0.83, "H2": 0.04, "C3": -0.62, "C4": -0.05, "H5": -0.48, "H6": 0.05, "H7": 0.06}, "work_function_eV": {"clean": 5.15, "with_it": 4.7}, "d_band_centre_of_the_bonded_atoms_when_clean_eV": -1.26, "largest_move_of_a_slab_atom_Å": 0.17, "wavenumbers_cm-1": "556i 206 230 306 315 419 456 509 667 715 823 887 994 1110 1180 1323 1431 1575 2936 3023 3115", "structure_Å": "C1 0.00 0.00 1.25; H2 -0.93 0.06 1.85; C3 0.68 -1.25 1.36; C4 0.23 -2.19 2.30; H5 -1.57 -2.32 1.59; H6 0.48 -3.25 2.21; H7 -0.14 -1.86 3.27; Co(s) 0.02 -0.92 -0.58; Si(s) 0.17 1.40 0.06; Si(s) 2.04 -1.94 0.10; Si(s) -1.89 -2.06 0.07"}}, "notes": ["No barrier was sought between the gas and its adsorbed state."], "run_times": ["a search for a fragment's poses with the learned potential PET-MAD (115 atoms): 814 s on 16 vCPUs (AMD EPYC).", "a search for a step's saddles with the learned potential PET-MAD (115 atoms): 1,852 s on 16 vCPUs (AMD EPYC).", "rev-vdW-DF2 search for a saddle and its ends in our DFT code, with the learned potential PET-MAD choosing the steps (115 atoms): 889 s on 16 vCPUs (AMD EPYC).", "rev-vdW-DF2 relaxation of a slab in our DFT code (108 atoms): 32 s on 16 vCPUs (AMD EPYC).", "rev-vdW-DF2 single point on a slab in our DFT code, with a search for lower electronic states, 3 runs (108 to 115 atoms): 19 to 413 s each on 16 vCPUs (AMD EPYC).", "r²SCAN+rVV10 single point on a slab in our DFT code, with a search for lower electronic states, 2 runs (108 to 115 atoms): 115 to 287 s each on 16 vCPUs (AMD EPYC).", "optB88-vdW single point on a slab in our DFT code, with a search for lower electronic states, 2 runs (108 to 115 atoms): 45 to 81 s each on 16 vCPUs (AMD EPYC).", "RPBE single point on a slab in our DFT code, with a search for lower electronic states, 2 runs (108 to 115 atoms): 34 to 57 s each on 16 vCPUs (AMD EPYC).", "searches for saddles and their ends with a learned potential, and not DFT (115 atoms): 24 s on one shared H100.", "rev-vdW-DF2 force constants of an adsorbate by finite differences in our DFT code, 2 runs (115 atoms): 400 to 594 s each on 16 vCPUs (AMD EPYC)."]}